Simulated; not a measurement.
{"formula": "CaGe2P2", "space_group": "P4_2mc", "property": "band gap under pressure", "method": {"name": "r²SCAN, from cells of slightly less and more volume with the shape and atoms relaxed, at 0 K", "program": "dft", "known_error": "In our tests of r²SCAN on nine mostly stiff crystals without moments, the gap's dE/d ln V was on average 1.0 eV from the measured one and its dE/dP 7 meV per GPa, though a soft crystal's error per GPa can be many times that."}, "caution": "Some of these results are doubtful; see the notes after them.", "structure": {"cell": {"a": 7.413, "c": 8.139}, "sites": [["Ca", "2a", 0, 0, 0], ["Ca", "2c", 0, 0.5, 0.0409], ["Ge", "4e", 0.165, 0.5, 0.6284], ["Ge", "4e", 0.3284, 0.5, 0.3721], ["P", "8f", 0.2263, 0.2361, 0.7673]], "relaxed_in": "r²SCAN", "starting_structure": "a guess, made by putting other elements into another crystal's structure, and relaxing or resizing it with learned potentials"}, "values": {"gap_slope_with_pressure_meV_per_GPa": -55.5, "gap_slope_with_log_volume_eV": 2.99, "least_direct_gap_slope_with_log_volume_eV": 4.82, "hydrostatic_bulk_modulus_GPa": 53.9}, "ground_state": {"method": "r²SCAN", "program": "dft", "energy_above_hull_meV_per_atom": 94, "band_gap_eV": 0.46, "magnetic_order": "none"}, "notes_on_the_results": {"notes": ["With 2% less and more volume (steps of 0.02 in ln V), and the shape and atoms relaxed, the pressure changes by +1.15 and −1.01 GPa, which is a bulk modulus of 53.9 GPa. Each 1% of volume changes a by 0.28% and c by 0.43%.", "The r²SCAN gap changes by −60 meV when squeezed and by +60 meV when stretched, so dE/d ln V is 2.99 eV and dE/dP is −55.5 meV per GPa.", "The least direct gap changes by −93 meV when squeezed and by +99 meV when stretched, so its dE/d ln V is 4.82 eV and its dE/dP is −89.3 meV per GPa.", "Its elastic constants didn't settle whether the structure is mechanically stable, and these results are for it with its symmetry kept.", "The remaining notes are on the crystal's structure and ground state.", "In r²SCAN, a gap as narrow as this crystal's is often half the real one, or less."]}, "run_times": {"this_property": ["r²SCAN relaxation in a fixed cell, 5 runs (20 atoms, 5×5×5 k-mesh): from 17 s to 57 s (both of those: 4 steps) on 16 vCPUs (Intel Xeon), summing to 3.1 min.", "r²SCAN single point with band energies, 3 runs (20 atoms, 54 k-points, bands at 23 k-points): 12 to 19 s each on 16 vCPUs (Intel Xeon), summing to 48 s.", "Together these used 62 vCPU-minutes."]}}